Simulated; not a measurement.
{"formula": "Zr5Co", "space_group": "Cm", "property": "altermagnetism and spin splitting", "method": {"name": "r²SCAN", "program": "dft", "known_error": "Its classing of a given order agreed with a second analysis for all 137 antiferromagnets in our tests, so it is as sure as the calculated order and structure."}, "notes": ["The remaining notes are on the crystal's structure and ground state.", "r²SCAN puts the magnetic metals Cr, Fe and Co too low in energy beside many of their compounds, so one that has been made can seem unstable, most of all where that element is among its competing phases.", "r²SCAN can give a metal moments that are too large, or that the real one lacks, and can choose the wrong order."], "structure": {"cell": {"a": 10.856, "b": 3.204, "c": 7.67, "beta": 108.29}, "sites": [["Zr", "2a", 0, 0, 0], ["Zr", "2a", 0.0423, 0, 0.4142], ["Zr", "2a", 0.2955, 0, 0.1575], ["Zr", "2a", 0.3671, 0, 0.63], ["Zr", "2a", 0.6709, 0, 0.7803], ["Co", "2a", 0.7254, 0, 0.3778]], "relaxed_in": "r²SCAN", "starting_structure": "a calculated one from the Alexandria database"}, "values": {"is_altermagnet": false, "largest_spin_moment_within_a_sphere_μB": 0.93}, "ground_state": {"method": "r²SCAN", "program": "dft", "energy_above_hull_meV_per_atom": 86, "magnetic_order": "antiferromagnetic"}, "notes_on_the_results": {"notes": ["In the calculated order, spins are parallel out to 7.25 Å, and opposed in all of the Co–Co pairs at 7.67 Å and in all at 8.05 Å. The real crystal's pattern can be another.", "It isn't an altermagnet, since a translation takes one spin's atoms to the other's, which makes the two spins' bands the same at every k-point. None of the orders that were searched is one."]}}